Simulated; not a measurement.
{"material": "amorphous Sn₀.₉Mg₀.₁O₁.₉ on GaN", "family": "amorphous insulators on GaN and silicon carbide", "design": {"channel": "GaN", "host": "Sn", "guest": "Mg", "share": 0.1, "nitrogen": 0}, "what": "one periodic stack of amorphous Sn₀.₉Mg₀.₁O₁.₉ and GaN(0001), with two interfaces", "formula": "Ga120Mg4Sn36H18N120O85", "method": "Quenched from the melt with the learned potential PET-MAD, and partly relaxed in r²SCAN with the channel's inner planes held. The barriers use this stack's line-up, HSE06 edges for the channel, and dielectric-dependent PBE0 edges for the vibrating glass. The channel is two mirrored halves, whose backs are capped with hydrogen and face each other across a gap.", "check_against_measurements": {"summary": "Barriers for holes were compared with 18 photoemission values from three groups, mostly of simple oxides on GaN. A change of insulator within one group's values was 0.63 eV off, against 1.03 eV for predicting no change, but among the metal oxides alone it was hardly better than predicting no change. Barriers for electrons failed the same check (1.6 eV off, no better than no change), and oxynitrides, the interface's own dipole and the other properties are unchecked.", "properties": {"barrier for holes": {"bar": "missed, with an error in a change of 0.63 eV, where 0.5 was allowed and predicting no change gives 1.03", "least_change_taken_as_resolved": "0.65 eV"}}, "failed": {"barrier for electrons": "an error in a change of 1.63 eV, against a bar of 0.50 and 1.60 for predicting no change"}}, "known_limit": "Against 12 measured cases on GaN and SiC, ten of this method's conduction edges were within about 0.8 eV, as often high as low. MgO's was about 3 eV too low, and that of an oxide of Al and Ti 1.5 eV too high. So a change in the barrier for electrons between insulators was no better than predicting none.", "caveats": ["By our own rule, a cell is partly crystallised if its cations' strongest Bragg peak is over half a perfect crystal's. Glassy ones have 0.15 to 0.4 of it, and some lie between.", "The hybrid's gaps of these glasses can miss those of real films by about 2 eV either way. Silica's is 9.9 eV against a measured 8.9 (Afanas'ev and Stesmans, 2000), and MgO's barriers on GaN are 2.3 eV for holes and 0.1 for electrons, against a measured 1.2 and 2.8 (Supardan and colleagues, 2019)."], "quench_ps": 13.8, "partly_crystallised": false, "strongest_bragg_peak_of_the_cations": 0.332, "barriers_ev": {"electrons": -1.172, "holes": 1.188}, "r2scan_gap_at_one_k_point_ev": 0.738, "largest_force_left_ev_angstrom": 0.107, "structure_from_learned_potential": {"lattice_angstrom": [[9.567, 5.524, 0.0], [-9.567, 5.524, 0.0], [0.0, 0.0, 47.969]], "sites_fractional": [["Ga", 0.0017, 0.4974, 0.5854], ["Ga", 0.1717, 0.838, 0.5849], ["Ga", 0.0046, 0.0044, 0.5827], ["Ga", 0.1684, 0.3369, 0.584], ["Ga", 0.338, 0.6687, 0.5841], ["Ga", 0.3378, 0.1692, 0.5848], ["Ga", 0.5044, 0.5052, 0.5857], ["Ga", 0.6699, 0.8357, 0.585], ["Ga", 0.502, 0.0036, 0.5855], ["Ga", 0.6714, 0.3351, 0.5849], ["Ga", 0.8367, 0.6706, 0.5846], ["Ga", 0.8365, 0.1701, 0.5847], ["N", 0.1688, 0.6676, 0.5726], ["N", 0.3363, 0.0023, 0.5706], ["N", 0.1718, 0.1707, 0.5711], ["N", 0.3403, 0.5049, 0.5711], ["N", 0.5037, 0.8368, 0.572], ["N", 0.5052, 0.3384, 0.5725], ["N", 0.6702, 0.6697, 0.5711], ["N", 0.8353, 0.0013, 0.5714], ["N", 0.6672, 0.1686, 0.5713], ["N", 0.8371, 0.5028, 0.5722], ["N", 0.004, 0.8348, 0.5712], ["N", 0.0017, 0.3349, 0.5702], ["Ga", 0.1666, 0.6665, 0.5313], ["Ga", 0.3339, 0.0004, 0.5307], ["Ga", 0.1678, 0.1675, 0.5307], ["Ga", 0.3347, 0.5007, 0.5308], ["Ga", 0.5008, 0.8342, 0.5311], ["Ga", 0.5008, 0.3342, 0.5313], ["Ga", 0.6669, 0.6669, 0.5309], ["Ga", 0.8332, 0.0002, 0.5308], ["Ga", 0.6665, 0.1668, 0.531], ["Ga", 0.8339, 0.5003, 0.5312], ["Ga", 0.0005, 0.833, 0.5307], ["Ga", 1.0, 0.3334, 0.5305], ["N", 0.0, 0.5, 0.5174], ["N", 0.1667, 0.8333, 0.5174], ["N", 0.0, 0.0, 0.5174], ["N", 0.1667, 0.3333, 0.5174], ["N", 0.3333, 0.6667, 0.5174], ["N", 0.3333, 0.1667, 0.5174], ["N", 0.5, 0.5, 0.5174], ["N", 0.6667, 0.8333, 0.5174], ["N", 0.5, 0.0, 0.5174], ["N", 0.6667, 0.3333, 0.5174], ["N", 0.8333, 0.6667, 0.5174], ["N", 0.8333, 0.1667, 0.5174], ["Ga", 0.0, 0.5, 0.4766], ["Ga", 0.1667, 0.8333, 0.4766], ["Ga", 0.0, 0.0, 0.4766], ["Ga", 0.1667, 0.3333, 0.4766], ["Ga", 0.3333, 0.6667, 0.4766], ["Ga", 0.3333, 0.1667, 0.4766], ["Ga", 0.5, 0.5, 0.4766], ["Ga", 0.6667, 0.8333, 0.4766], ["Ga", 0.5, 0.0, 0.4766], ["Ga", 0.6667, 0.3333, 0.4766], ["Ga", 0.8333, 0.6667, 0.4766], ["Ga", 0.8333, 0.1667, 0.4766], ["N", 0.1667, 0.6667, 0.4633], ["N", 0.3333, 1.0, 0.4633], ["N", 0.1667, 0.1667, 0.4633], ["N", 0.3333, 0.5, 0.4633], ["N", 0.5, 0.8333, 0.4633], ["N", 0.5, 0.3333, 0.4633], ["N", 0.6667, 0.6667, 0.4633], ["N", 0.8333, 1.0, 0.4633], ["N", 0.6667, 0.1667, 0.4633], ["N", 0.8333, 0.5, 0.4633], ["N", 0.0, 0.8333, 0.4633], ["N", 1.0, 0.3333, 0.4633], ["Ga", 0.1667, 0.6667, 0.4225], ["Ga", 0.3333, 1.0, 0.4225], ["Ga", 0.1667, 0.1667, 0.4225], ["Ga", 0.3333, 0.5, 0.4225], ["Ga", 0.5, 0.8333, 0.4225], ["Ga", 0.5, 0.3333, 0.4225], ["Ga", 0.6667, 0.6667, 0.4225], ["Ga", 0.8333, 1.0, 0.4225], ["Ga", 0.6667, 0.1667, 0.4225], ["Ga", 0.8333, 0.5, 0.4225], ["Ga", 0.0, 0.8333, 0.4225], ["Ga", 1.0, 0.3333, 0.4225], ["N", 0.0, 0.5, 0.4091], ["N", 0.1667, 0.8333, 0.4091], ["N", 0.0, 0.0, 0.4091], ["N", 0.1667, 0.3333, 0.4091], ["N", 0.3333, 0.6667, 0.4091], ["N", 0.3333, 0.1667, 0.4091], ["N", 0.5, 0.5, 0.4091], ["N", 0.6667, 0.8333, 0.4091], ["N", 0.5, 0.0, 0.4091], ["N", 0.6667, 0.3333, 0.4091], ["N", 0.8333, 0.6667, 0.4091], ["N", 0.8333, 0.1667, 0.4091], ["Ga", 0.0, 0.5, 0.3683], ["Ga", 0.1667, 0.8333, 0.3683], ["Ga", 0.0, 0.0, 0.3683], ["Ga", 0.1667, 0.3333, 0.3683], ["Ga", 0.3333, 0.6667, 0.3683], ["Ga", 0.3333, 0.1667, 0.3683], ["Ga", 0.5, 0.5, 0.3683], ["Ga", 0.6667, 0.8333, 0.3683], ["Ga", 0.5, 0.0, 0.3683], ["Ga", 0.6667, 0.3333, 0.3683], ["Ga", 0.8333, 0.6667, 0.3683], ["Ga", 0.8333, 0.1667, 0.3683], ["N", 0.1667, 0.6667, 0.355], ["N", 0.3333, 1.0, 0.355], ["N", 0.1667, 0.1667, 0.355], ["N", 0.3333, 0.5, 0.355], ["N", 0.5, 0.8333, 0.355], ["N", 0.5, 0.3333, 0.355], ["N", 0.6667, 0.6667, 0.355], ["N", 0.8333, 1.0, 0.355], ["N", 0.6667, 0.1667, 0.355], ["N", 0.8333, 0.5, 0.355], ["N", 0.0, 0.8333, 0.355], ["N", 1.0, 0.3333, 0.355], ["H", 0.3333, 1.0, 0.3337], ["H", 0.1667, 0.1667, 0.3337], ["H", 0.3333, 0.5, 0.3337], ["H", 0.5, 0.8333, 0.3337], ["H", 0.6667, 0.6667, 0.3337], ["H", 0.6667, 0.1667, 0.3337], ["H", 0.8333, 0.5, 0.3337], ["H", 0.0, 0.8333, 0.3337], ["H", 1.0, 0.3333, 0.3337], ["Ga", 0.9892, 0.486, 0.0015], ["Ga", 0.1601, 0.8255, 0.9988], ["Ga", 0.9957, 0.9971, 0.9991], ["Ga", 0.1642, 0.3295, 0.9998], ["Ga", 0.3281, 0.6615, 0.0009], ["Ga", 0.3244, 0.1607, 0.0006], ["Ga", 0.4959, 0.5022, 0.9976], ["Ga", 0.6599, 0.8294, 0.9999], ["Ga", 0.4929, 0.994, 0.9985], ["Ga", 0.6538, 0.3245, 0.9995], ["Ga", 0.829, 0.6627, 0.9974], ["Ga", 0.8304, 0.1596, 0.0013], ["N", 0.1565, 0.6575, 0.0134], ["N", 0.3265, 0.9933, 0.013], ["N", 0.1604, 0.1614, 0.0139], ["N", 0.3301, 0.4962, 0.0138], ["N", 0.4957, 0.8322, 0.0139], ["N", 0.492, 0.3309, 0.0124], ["N", 0.6658, 0.6652, 0.0127], ["N", 0.8288, 0.9936, 0.0138], ["N", 0.6608, 0.1607, 0.0128], ["N", 0.8228, 0.4927, 0.0128], ["N", 0.9962, 0.8298, 0.0122], ["N", 0.996, 0.3258, 0.0143], ["Ga", 0.1657, 0.6659, 0.0539], ["Ga", 0.3325, 0.9988, 0.0536], ["Ga", 0.1656, 0.1659, 0.054], ["Ga", 0.3335, 0.4995, 0.0538], ["Ga", 0.5001, 0.8339, 0.0539], ["Ga", 0.499, 0.3338, 0.0533], ["Ga", 0.6668, 0.6664, 0.0532], ["Ga", 0.833, 0.9988, 0.054], ["Ga", 0.6656, 0.1656, 0.0536], ["Ga", 0.8315, 0.4996, 0.0535], ["Ga", 0.9996, 0.8329, 0.0531], ["Ga", 0.0002, 0.3325, 0.0544], ["N", 0.0, 0.5, 0.0675], ["N", 0.1667, 0.8333, 0.0675], ["N", 0.0, 0.0, 0.0675], ["N", 0.1667, 0.3333, 0.0675], ["N", 0.3333, 0.6667, 0.0675], ["N", 0.3333, 0.1667, 0.0675], ["N", 0.5, 0.5, 0.0675], ["N", 0.6667, 0.8333, 0.0675], ["N", 0.5, 0.0, 0.0675], ["N", 0.6667, 0.3333, 0.0675], ["N", 0.8333, 0.6667, 0.0675], ["N", 0.8333, 0.1667, 0.0675], ["Ga", 0.0, 0.5, 0.1083], ["Ga", 0.1667, 0.8333, 0.1083], ["Ga", 0.0, 0.0, 0.1083], ["Ga", 0.1667, 0.3333, 0.1083], ["Ga", 0.3333, 0.6667, 0.1083], ["Ga", 0.3333, 0.1667, 0.1083], ["Ga", 0.5, 0.5, 0.1083], ["Ga", 0.6667, 0.8333, 0.1083], ["Ga", 0.5, 0.0, 0.1083], ["Ga", 0.6667, 0.3333, 0.1083], ["Ga", 0.8333, 0.6667, 0.1083], ["Ga", 0.8333, 0.1667, 0.1083], ["N", 0.1667, 0.6667, 0.1216], ["N", 0.3333, 1.0, 0.1216], ["N", 0.1667, 0.1667, 0.1216], ["N", 0.3333, 0.5, 0.1216], ["N", 0.5, 0.8333, 0.1216], ["N", 0.5, 0.3333, 0.1216], ["N", 0.6667, 0.6667, 0.1216], ["N", 0.8333, 1.0, 0.1216], ["N", 0.6667, 0.1667, 0.1216], ["N", 0.8333, 0.5, 0.1216], ["N", 0.0, 0.8333, 0.1216], ["N", 1.0, 0.3333, 0.1216], ["Ga", 0.1667, 0.6667, 0.1624], ["Ga", 0.3333, 1.0, 0.1624], ["Ga", 0.1667, 0.1667, 0.1624], ["Ga", 0.3333, 0.5, 0.1624], ["Ga", 0.5, 0.8333, 0.1624], ["Ga", 0.5, 0.3333, 0.1624], ["Ga", 0.6667, 0.6667, 0.1624], ["Ga", 0.8333, 1.0, 0.1624], ["Ga", 0.6667, 0.1667, 0.1624], ["Ga", 0.8333, 0.5, 0.1624], ["Ga", 0.0, 0.8333, 0.1624], ["Ga", 1.0, 0.3333, 0.1624], ["N", 0.0, 0.5, 0.1758], ["N", 0.1667, 0.8333, 0.1758], ["N", 0.0, 0.0, 0.1758], ["N", 0.1667, 0.3333, 0.1758], ["N", 0.3333, 0.6667, 0.1758], ["N", 0.3333, 0.1667, 0.1758], ["N", 0.5, 0.5, 0.1758], ["N", 0.6667, 0.8333, 0.1758], ["N", 0.5, 0.0, 0.1758], ["N", 0.6667, 0.3333, 0.1758], ["N", 0.8333, 0.6667, 0.1758], ["N", 0.8333, 0.1667, 0.1758], ["Ga", 0.0, 0.5, 0.2166], ["Ga", 0.1667, 0.8333, 0.2166], ["Ga", 0.0, 0.0, 0.2166], ["Ga", 0.1667, 0.3333, 0.2166], ["Ga", 0.3333, 0.6667, 0.2166], ["Ga", 0.3333, 0.1667, 0.2166], ["Ga", 0.5, 0.5, 0.2166], ["Ga", 0.6667, 0.8333, 0.2166], ["Ga", 0.5, 0.0, 0.2166], ["Ga", 0.6667, 0.3333, 0.2166], ["Ga", 0.8333, 0.6667, 0.2166], ["Ga", 0.8333, 0.1667, 0.2166], ["N", 0.1667, 0.6667, 0.2299], ["N", 0.3333, 1.0, 0.2299], ["N", 0.1667, 0.1667, 0.2299], ["N", 0.3333, 0.5, 0.2299], ["N", 0.5, 0.8333, 0.2299], ["N", 0.5, 0.3333, 0.2299], ["N", 0.6667, 0.6667, 0.2299], ["N", 0.8333, 1.0, 0.2299], ["N", 0.6667, 0.1667, 0.2299], ["N", 0.8333, 0.5, 0.2299], ["N", 0.0, 0.8333, 0.2299], ["N", 1.0, 0.3333, 0.2299], ["H", 0.3333, 1.0, 0.2512], ["H", 0.1667, 0.1667, 0.2512], ["H", 0.3333, 0.5, 0.2512], ["H", 0.5, 0.8333, 0.2512], ["H", 0.6667, 0.6667, 0.2512], ["H", 0.6667, 0.1667, 0.2512], ["H", 0.8333, 0.5, 0.2512], ["H", 0.0, 0.8333, 0.2512], ["H", 1.0, 0.3333, 0.2512], ["O", 0.1972, 0.3135, 0.7132], ["Sn", 0.9197, 0.3321, 0.8354], ["Sn", 0.6722, 0.005, 0.694], ["O", 0.1824, 0.1814, 0.6668], ["Mg", 0.9845, 0.0921, 0.8696], ["O", 0.7275, 0.8174, 0.9117], ["O", 0.0373, 0.035, 0.7224], ["O", 0.4748, 0.6236, 0.7933], ["O", 0.5244, 0.349, 0.6666], ["O", 0.9987, 0.4784, 0.6242], ["O", 0.5313, 0.4971, 0.9044], ["O", 0.9623, 0.0088, 0.8278], ["O", 0.3478, 0.6722, 0.964], ["Sn", 0.0354, 0.8384, 0.7449], ["Sn", 0.138, 0.1818, 0.8142], ["O", 0.6059, 0.3907, 0.8047], ["Sn", 0.8493, 0.8614, 0.6454], ["O", 0.8974, 0.8712, 0.7665], ["Sn", 0.7613, 0.5223, 0.8293], ["Sn", 0.0234, 0.1715, 0.6909], ["O", 0.456, 0.9864, 0.7905], ["Sn", 0.562, 0.6638, 0.9319], ["O", 0.4155, 0.6999, 0.9127], ["O", 0.9922, 0.0173, 0.9607], ["O", 0.0098, 0.3362, 0.6707], ["O", 0.7034, 0.6922, 0.6687], ["O", 0.714, 0.8706, 0.7199], ["Sn", 0.3429, 0.3462, 0.8811], ["O", 0.4959, 0.3315, 0.8616], ["O", 0.2716, 0.1047, 0.8058], ["Mg", 0.4365, 0.257, 0.8245], ["Sn", 0.7937, 0.864, 0.8072], ["Sn", 0.3482, 0.0054, 0.7137], ["O", 0.3057, 0.1922, 0.9111], ["O", 0.3465, 0.677, 0.6243], ["O", 0.8272, 0.1511, 0.9626], ["O", 0.6726, 0.8247, 0.624], ["O", 0.3471, 0.1844, 0.7097], ["O", 0.2465, 0.0122, 0.7507], ["Sn", 0.5348, 0.494, 0.7806], ["Sn", 0.7806, 0.2814, 0.9409], ["Sn", 0.5137, 0.6699, 0.6509], ["O", 0.6508, 0.8783, 0.8299], ["O", 0.7424, 0.1183, 0.9146], ["O", 0.0952, 0.7707, 0.7773], ["Sn", 0.2582, 0.9242, 0.7962], ["Sn", 0.8771, 0.0263, 0.7486], ["Mg", 0.5138, 0.1733, 0.6478], ["O", 0.8526, 0.5103, 0.6687], ["O", 0.8478, 0.6635, 0.9592], ["O", 0.4576, 0.9852, 0.9597], ["O", 0.2407, 0.6489, 0.8093], ["O", 0.1855, 0.3611, 0.6205], ["O", 0.5274, 0.0398, 0.8514], ["O", 0.3527, 0.9515, 0.9103], ["O", 0.8285, 0.458, 0.9169], ["Sn", 0.6875, 0.5099, 0.6473], ["Sn", 0.3258, 0.7963, 0.9381], ["O", 0.6853, 0.3432, 0.6249], ["O", 0.1915, 0.8577, 0.6235], ["Sn", 0.6881, 0.6766, 0.7185], ["O", 0.3346, 0.5061, 0.6658], ["O", 0.7831, 0.6007, 0.8665], ["O", 0.6597, 0.8416, 0.9615], ["O", 0.9905, 0.0921, 0.9106], ["Sn", 0.1653, 0.4867, 0.6461], ["O", 0.2962, 0.1415, 0.9623], ["Sn", 0.3697, 0.3579, 0.6883], ["Sn", 0.0159, 0.6951, 0.6829], ["Sn", 0.8389, 0.3088, 0.6479], ["Sn", 0.4272, 0.1277, 0.9349], ["O", 0.1416, 0.6381, 0.9182], ["O", 0.9396, 0.5254, 0.8202], ["O", 0.6763, 0.1671, 0.6709], ["O", 0.338, 0.3579, 0.8097], ["O", 0.0181, 0.8632, 0.6655], ["O", 0.0769, 0.1612, 0.7716], ["Sn", 0.6822, 0.1522, 0.8776], ["Sn", 0.1854, 0.0262, 0.6449], ["O", 0.6177, 0.2744, 0.961], ["O", 0.8325, 0.6784, 0.6234], ["O", 0.4916, 0.0039, 0.6236], ["O", 0.9462, 0.4465, 0.9632], ["O", 0.0125, 0.9962, 0.6212], ["O", 0.5344, 0.5308, 0.6245], ["Sn", 0.6215, 0.0221, 0.8124], ["O", 0.7505, 0.343, 0.8599], ["O", 0.1582, 0.8181, 0.7128], ["O", 0.5882, 0.2312, 0.9063], ["O", 0.1649, 0.3312, 0.9624], ["O", 0.0925, 0.3426, 0.8171], ["O", 0.1756, 0.6696, 0.6658], ["O", 0.7473, 0.9843, 0.7805], ["O", 0.4121, 0.3547, 0.7531], ["Sn", 0.3474, 0.8442, 0.6465], ["O", 0.83, 0.1699, 0.6216], ["O", 0.5082, 0.8344, 0.6692], ["O", 0.1952, 0.863, 0.8362], ["O", 0.8921, 0.7103, 0.7144], ["O", 0.0602, 0.4805, 0.8634], ["O", 0.3499, 0.1622, 0.6227], ["Sn", 0.3104, 0.5219, 0.8186], ["O", 0.8559, 0.1634, 0.8607], ["Sn", 0.2348, 0.558, 0.8912], ["Sn", 0.2312, 0.1961, 0.7443], ["Sn", 0.1564, 0.1904, 0.9374], ["O", 0.7483, 0.6694, 0.8082], ["O", 0.3375, 0.9998, 0.6693], ["Sn", 0.1269, 0.658, 0.8396], ["O", 0.5159, 0.5208, 0.9604], ["O", 0.8591, 0.1446, 0.7173], ["O", 0.7632, 0.2214, 0.8091], ["O", 0.5079, 0.5499, 0.7019], ["O", 0.2776, 0.7276, 0.8685], ["O", 0.5155, 0.9919, 0.7177], ["O", 0.1531, 0.7904, 0.9602], ["Mg", 0.3421, 0.9222, 0.8693], ["Sn", 0.6659, 0.4355, 0.8903], ["O", 0.1826, 0.1984, 0.8565], ["Sn", 0.9814, 0.6192, 0.9418], ["Sn", 0.8201, 0.9857, 0.9364], ["O", 0.3438, 0.5137, 0.8599], ["O", 0.6873, 0.5935, 0.7537], ["O", 0.8486, 0.0116, 0.6704], ["O", 0.213, 0.3767, 0.906]]}, "structure_after_r2scan": {"lattice_angstrom": [[9.567, 5.524, 0.0], [-9.567, 5.524, 0.0], [0.0, 0.0, 47.969]], "sites_fractional": [["Ga", 0.0027, 0.4977, 0.5854], ["Ga", 0.1724, 0.8379, 0.5849], ["Ga", 0.0056, 0.0049, 0.5828], ["Ga", 0.1696, 0.3371, 0.5844], ["Ga", 0.3389, 0.669, 0.5839], ["Ga", 0.339, 0.1695, 0.5849], ["Ga", 0.5059, 0.5053, 0.5855], ["Ga", 0.6709, 0.8359, 0.5848], ["Ga", 0.503, 0.0036, 0.5856], ["Ga", 0.6726, 0.3352, 0.5849], ["Ga", 0.838, 0.671, 0.5847], ["Ga", 0.8377, 0.1702, 0.585], ["N", 0.1697, 0.6678, 0.5727], ["N", 0.3371, 0.0024, 0.5708], ["N", 0.173, 0.1712, 0.5714], ["N", 0.3411, 0.5049, 0.5713], ["N", 0.5046, 0.8369, 0.572], ["N", 0.5063, 0.3384, 0.5726], ["N", 0.6715, 0.6702, 0.5712], ["N", 0.8364, 0.0019, 0.5716], ["N", 0.6684, 0.1687, 0.5716], ["N", 0.8383, 0.5032, 0.5723], ["N", 0.005, 0.8353, 0.5714], ["N", 0.0029, 0.3353, 0.5704], ["Ga", 0.1667, 0.6666, 0.5312], ["Ga", 0.334, 0.0004, 0.5307], ["Ga", 0.168, 0.1678, 0.5307], ["Ga", 0.3346, 0.5005, 0.5307], ["Ga", 0.5009, 0.8343, 0.531], ["Ga", 0.5009, 0.3342, 0.5312], ["Ga", 0.667, 0.667, 0.5308], ["Ga", 0.8333, 0.0003, 0.5308], ["Ga", 0.6666, 0.1667, 0.531], ["Ga", 0.8341, 0.5004, 0.5311], ["Ga", 0.0007, 0.8332, 0.5307], ["Ga", 0.0002, 0.3334, 0.5305], ["N", 0.0, 0.5, 0.5174], ["N", 0.1667, 0.8333, 0.5174], ["N", 0.0, 0.0, 0.5174], ["N", 0.1667, 0.3333, 0.5174], ["N", 0.3333, 0.6667, 0.5174], ["N", 0.3333, 0.1667, 0.5174], ["N", 0.5, 0.5, 0.5174], ["N", 0.6667, 0.8333, 0.5174], ["N", 0.5, 0.0, 0.5174], ["N", 0.6667, 0.3333, 0.5174], ["N", 0.8333, 0.6667, 0.5174], ["N", 0.8333, 0.1667, 0.5174], ["Ga", 0.0, 0.5, 0.4766], ["Ga", 0.1667, 0.8333, 0.4766], ["Ga", 0.0, 0.0, 0.4766], ["Ga", 0.1667, 0.3333, 0.4766], ["Ga", 0.3333, 0.6667, 0.4766], ["Ga", 0.3333, 0.1667, 0.4766], ["Ga", 0.5, 0.5, 0.4766], ["Ga", 0.6667, 0.8333, 0.4766], ["Ga", 0.5, 0.0, 0.4766], ["Ga", 0.6667, 0.3333, 0.4766], ["Ga", 0.8333, 0.6667, 0.4766], ["Ga", 0.8333, 0.1667, 0.4766], ["N", 0.1667, 0.6667, 0.4633], ["N", 0.3333, 1.0, 0.4633], ["N", 0.1667, 0.1667, 0.4633], ["N", 0.3333, 0.5, 0.4633], ["N", 0.5, 0.8333, 0.4633], ["N", 0.5, 0.3333, 0.4633], ["N", 0.6667, 0.6667, 0.4633], ["N", 0.8333, 1.0, 0.4633], ["N", 0.6667, 0.1667, 0.4633], ["N", 0.8333, 0.5, 0.4633], ["N", 0.0, 0.8333, 0.4633], ["N", 1.0, 0.3333, 0.4633], ["Ga", 0.1667, 0.6667, 0.4225], ["Ga", 0.3333, 1.0, 0.4225], ["Ga", 0.1667, 0.1667, 0.4225], ["Ga", 0.3333, 0.5, 0.4225], ["Ga", 0.5, 0.8333, 0.4225], ["Ga", 0.5, 0.3333, 0.4225], ["Ga", 0.6667, 0.6667, 0.4225], ["Ga", 0.8333, 1.0, 0.4225], ["Ga", 0.6667, 0.1667, 0.4225], ["Ga", 0.8333, 0.5, 0.4225], ["Ga", 0.0, 0.8333, 0.4225], ["Ga", 1.0, 0.3333, 0.4225], ["N", 0.0, 0.5, 0.4091], ["N", 0.1667, 0.8333, 0.4091], ["N", 0.0, 0.0, 0.4091], ["N", 0.1667, 0.3333, 0.4091], ["N", 0.3333, 0.6667, 0.4091], ["N", 0.3333, 0.1667, 0.4091], ["N", 0.5, 0.5, 0.4091], ["N", 0.6667, 0.8333, 0.4091], ["N", 0.5, 0.0, 0.4091], ["N", 0.6667, 0.3333, 0.4091], ["N", 0.8333, 0.6667, 0.4091], ["N", 0.8333, 0.1667, 0.4091], ["Ga", 0.0, 0.5, 0.3683], ["Ga", 0.1667, 0.8333, 0.3683], ["Ga", 0.0, 0.0, 0.3683], ["Ga", 0.1667, 0.3333, 0.3683], ["Ga", 0.3333, 0.6667, 0.3683], ["Ga", 0.3333, 0.1667, 0.3683], ["Ga", 0.5, 0.5, 0.3683], ["Ga", 0.6667, 0.8333, 0.3683], ["Ga", 0.5, 0.0, 0.3683], ["Ga", 0.6667, 0.3333, 0.3683], ["Ga", 0.8333, 0.6667, 0.3683], ["Ga", 0.8333, 0.1667, 0.3683], ["N", 0.1667, 0.6667, 0.355], ["N", 0.3333, 1.0, 0.355], ["N", 0.1667, 0.1667, 0.355], ["N", 0.3333, 0.5, 0.355], ["N", 0.5, 0.8333, 0.355], ["N", 0.5, 0.3333, 0.355], ["N", 0.6667, 0.6667, 0.355], ["N", 0.8333, 1.0, 0.355], ["N", 0.6667, 0.1667, 0.355], ["N", 0.8333, 0.5, 0.355], ["N", 0.0, 0.8333, 0.355], ["N", 1.0, 0.3333, 0.355], ["H", 0.3333, 1.0, 0.3337], ["H", 0.1667, 0.1667, 0.3337], ["H", 0.3333, 0.5, 0.3337], ["H", 0.5, 0.8333, 0.3337], ["H", 0.6667, 0.6667, 0.3337], ["H", 0.6667, 0.1667, 0.3337], ["H", 0.8333, 0.5, 0.3337], ["H", 0.0, 0.8333, 0.3337], ["H", 1.0, 0.3333, 0.3337], ["Ga", 0.9916, 0.4903, 0.0018], ["Ga", 0.1622, 0.8288, 0.9993], ["Ga", 0.9978, 0.0004, 0.9994], ["Ga", 0.1661, 0.3329, 0.0001], ["Ga", 0.3303, 0.665, 0.001], ["Ga", 0.3261, 0.1633, 0.0008], ["Ga", 0.4982, 0.5059, 0.9977], ["Ga", 0.6626, 0.833, 0.0003], ["Ga", 0.4951, 0.9975, 0.9988], ["Ga", 0.6559, 0.3278, 0.9997], ["Ga", 0.8309, 0.6659, 0.9979], ["Ga", 0.8321, 0.163, 0.0016], ["N", 0.1589, 0.6609, 0.0134], ["N", 0.3287, 0.9964, 0.013], ["N", 0.1625, 0.1644, 0.0139], ["N", 0.3322, 0.4997, 0.0136], ["N", 0.4978, 0.8354, 0.0138], ["N", 0.4938, 0.3338, 0.0122], ["N", 0.6674, 0.668, 0.0128], ["N", 0.8312, 0.9973, 0.0138], ["N", 0.6625, 0.1638, 0.0129], ["N", 0.8247, 0.4955, 0.0128], ["N", 0.9981, 0.8329, 0.0123], ["N", 0.9977, 0.3294, 0.0143], ["Ga", 0.1659, 0.6661, 0.054], ["Ga", 0.3328, 0.9992, 0.0538], ["Ga", 0.1658, 0.1663, 0.0542], ["Ga", 0.3337, 0.4998, 0.0539], ["Ga", 0.5002, 0.8342, 0.054], ["Ga", 0.4992, 0.3342, 0.0534], ["Ga", 0.667, 0.6667, 0.0534], ["Ga", 0.8332, 0.9992, 0.0542], ["Ga", 0.6656, 0.1659, 0.0538], ["Ga", 0.8316, 0.4998, 0.0537], ["Ga", 0.9996, 0.8333, 0.0533], ["Ga", 0.0003, 0.3328, 0.0545], ["N", 0.0, 0.5, 0.0675], ["N", 0.1667, 0.8333, 0.0675], ["N", 0.0, 0.0, 0.0675], ["N", 0.1667, 0.3333, 0.0675], ["N", 0.3333, 0.6667, 0.0675], ["N", 0.3333, 0.1667, 0.0675], ["N", 0.5, 0.5, 0.0675], ["N", 0.6667, 0.8333, 0.0675], ["N", 0.5, 0.0, 0.0675], ["N", 0.6667, 0.3333, 0.0675], ["N", 0.8333, 0.6667, 0.0675], ["N", 0.8333, 0.1667, 0.0675], ["Ga", 0.0, 0.5, 0.1083], ["Ga", 0.1667, 0.8333, 0.1083], ["Ga", 0.0, 0.0, 0.1083], ["Ga", 0.1667, 0.3333, 0.1083], ["Ga", 0.3333, 0.6667, 0.1083], ["Ga", 0.3333, 0.1667, 0.1083], ["Ga", 0.5, 0.5, 0.1083], ["Ga", 0.6667, 0.8333, 0.1083], ["Ga", 0.5, 0.0, 0.1083], ["Ga", 0.6667, 0.3333, 0.1083], ["Ga", 0.8333, 0.6667, 0.1083], ["Ga", 0.8333, 0.1667, 0.1083], ["N", 0.1667, 0.6667, 0.1216], ["N", 0.3333, 1.0, 0.1216], ["N", 0.1667, 0.1667, 0.1216], ["N", 0.3333, 0.5, 0.1216], ["N", 0.5, 0.8333, 0.1216], ["N", 0.5, 0.3333, 0.1216], ["N", 0.6667, 0.6667, 0.1216], ["N", 0.8333, 1.0, 0.1216], ["N", 0.6667, 0.1667, 0.1216], ["N", 0.8333, 0.5, 0.1216], ["N", 0.0, 0.8333, 0.1216], ["N", 1.0, 0.3333, 0.1216], ["Ga", 0.1667, 0.6667, 0.1624], ["Ga", 0.3333, 1.0, 0.1624], ["Ga", 0.1667, 0.1667, 0.1624], ["Ga", 0.3333, 0.5, 0.1624], ["Ga", 0.5, 0.8333, 0.1624], ["Ga", 0.5, 0.3333, 0.1624], ["Ga", 0.6667, 0.6667, 0.1624], ["Ga", 0.8333, 1.0, 0.1624], ["Ga", 0.6667, 0.1667, 0.1624], ["Ga", 0.8333, 0.5, 0.1624], ["Ga", 0.0, 0.8333, 0.1624], ["Ga", 1.0, 0.3333, 0.1624], ["N", 0.0, 0.5, 0.1758], ["N", 0.1667, 0.8333, 0.1758], ["N", 0.0, 0.0, 0.1758], ["N", 0.1667, 0.3333, 0.1758], ["N", 0.3333, 0.6667, 0.1758], ["N", 0.3333, 0.1667, 0.1758], ["N", 0.5, 0.5, 0.1758], ["N", 0.6667, 0.8333, 0.1758], ["N", 0.5, 0.0, 0.1758], ["N", 0.6667, 0.3333, 0.1758], ["N", 0.8333, 0.6667, 0.1758], ["N", 0.8333, 0.1667, 0.1758], ["Ga", 0.0, 0.5, 0.2166], ["Ga", 0.1667, 0.8333, 0.2166], ["Ga", 0.0, 0.0, 0.2166], ["Ga", 0.1667, 0.3333, 0.2166], ["Ga", 0.3333, 0.6667, 0.2166], ["Ga", 0.3333, 0.1667, 0.2166], ["Ga", 0.5, 0.5, 0.2166], ["Ga", 0.6667, 0.8333, 0.2166], ["Ga", 0.5, 0.0, 0.2166], ["Ga", 0.6667, 0.3333, 0.2166], ["Ga", 0.8333, 0.6667, 0.2166], ["Ga", 0.8333, 0.1667, 0.2166], ["N", 0.1667, 0.6667, 0.2299], ["N", 0.3333, 1.0, 0.2299], ["N", 0.1667, 0.1667, 0.2299], ["N", 0.3333, 0.5, 0.2299], ["N", 0.5, 0.8333, 0.2299], ["N", 0.5, 0.3333, 0.2299], ["N", 0.6667, 0.6667, 0.2299], ["N", 0.8333, 1.0, 0.2299], ["N", 0.6667, 0.1667, 0.2299], ["N", 0.8333, 0.5, 0.2299], ["N", 0.0, 0.8333, 0.2299], ["N", 1.0, 0.3333, 0.2299], ["H", 0.3333, 1.0, 0.2512], ["H", 0.1667, 0.1667, 0.2512], ["H", 0.3333, 0.5, 0.2512], ["H", 0.5, 0.8333, 0.2512], ["H", 0.6667, 0.6667, 0.2512], ["H", 0.6667, 0.1667, 0.2512], ["H", 0.8333, 0.5, 0.2512], ["H", 0.0, 0.8333, 0.2512], ["H", 1.0, 0.3333, 0.2512], ["O", 0.1998, 0.3145, 0.7131], ["Sn", 0.9242, 0.3434, 0.8352], ["Sn", 0.6748, 0.0052, 0.6938], ["O", 0.1846, 0.1794, 0.6671], ["Mg", 0.9874, 0.1015, 0.8698], ["O", 0.7321, 0.8276, 0.9118], ["O", 0.0406, 0.0356, 0.7225], ["O", 0.469, 0.6278, 0.7917], ["O", 0.5279, 0.3501, 0.6668], ["O", 0.0009, 0.4795, 0.6244], ["O", 0.5377, 0.509, 0.9043], ["O", 0.9668, 0.0163, 0.828], ["O", 0.3503, 0.6807, 0.9639], ["Sn", 0.0379, 0.8417, 0.7447], ["Sn", 0.1424, 0.1903, 0.8143], ["O", 0.6113, 0.4003, 0.8044], ["Sn", 0.8501, 0.8606, 0.6454], ["O", 0.903, 0.8765, 0.7671], ["Sn", 0.7634, 0.531, 0.8295], ["Sn", 0.0257, 0.1721, 0.6907], ["O", 0.46, 0.9956, 0.7909], ["Sn", 0.5657, 0.6744, 0.9322], ["O", 0.4214, 0.7129, 0.9126], ["O", 0.9963, 0.0234, 0.9608], ["O", 0.0121, 0.3372, 0.6711], ["O", 0.7015, 0.6917, 0.669], ["O", 0.7141, 0.8707, 0.7202], ["Sn", 0.348, 0.3585, 0.8809], ["O", 0.502, 0.3454, 0.8612], ["O", 0.2745, 0.1122, 0.8057], ["Mg", 0.4428, 0.2648, 0.8242], ["Sn", 0.7977, 0.8734, 0.8074], ["Sn", 0.3511, 0.0079, 0.7135], ["O", 0.3132, 0.2063, 0.9112], ["O", 0.3482, 0.6773, 0.6244], ["O", 0.8296, 0.1573, 0.9627], ["O", 0.6739, 0.8255, 0.624], ["O", 0.3536, 0.1886, 0.7102], ["O", 0.251, 0.0151, 0.7508], ["Sn", 0.5366, 0.5018, 0.7807], ["Sn", 0.7878, 0.291, 0.9412], ["Sn", 0.5144, 0.671, 0.6501], ["O", 0.6558, 0.8896, 0.8301], ["O", 0.7469, 0.1295, 0.9144], ["O", 0.0959, 0.7766, 0.7777], ["Sn", 0.2616, 0.9318, 0.7958], ["Sn", 0.8814, 0.0291, 0.7486], ["Mg", 0.5163, 0.1734, 0.6477], ["O", 0.8537, 0.512, 0.6691], ["O", 0.8507, 0.6682, 0.9596], ["O", 0.4618, 0.9931, 0.9597], ["O", 0.2442, 0.659, 0.8096], ["O", 0.1841, 0.3586, 0.6212], ["O", 0.5333, 0.05, 0.8514], ["O", 0.355, 0.9611, 0.9104], ["O", 0.8314, 0.4663, 0.9169], ["Sn", 0.6893, 0.51, 0.6471], ["Sn", 0.3286, 0.8053, 0.9382], ["O", 0.6874, 0.3437, 0.6251], ["O", 0.1928, 0.857, 0.6237], ["Sn", 0.6896, 0.677, 0.7179], ["O", 0.3378, 0.508, 0.6661], ["O", 0.7921, 0.6117, 0.8667], ["O", 0.6659, 0.8487, 0.9619], ["O", 0.9958, 0.1021, 0.9108], ["Sn", 0.1674, 0.488, 0.6462], ["O", 0.3007, 0.148, 0.9622], ["Sn", 0.3713, 0.3574, 0.6878], ["Sn", 0.0181, 0.6956, 0.6831], ["Sn", 0.8416, 0.3104, 0.6479], ["Sn", 0.4336, 0.1375, 0.9348], ["O", 0.1454, 0.6468, 0.918], ["O", 0.9425, 0.537, 0.8201], ["O", 0.6804, 0.1688, 0.6712], ["O", 0.3428, 0.3665, 0.8107], ["O", 0.0189, 0.8624, 0.6657], ["O", 0.0809, 0.1676, 0.7713], ["Sn", 0.6874, 0.164, 0.8775], ["Sn", 0.1861, 0.0251, 0.6447], ["O", 0.6225, 0.2806, 0.9608], ["O", 0.8334, 0.6788, 0.6236], ["O", 0.494, 0.0033, 0.6238], ["O", 0.9515, 0.4553, 0.9631], ["O", 0.0133, 0.9962, 0.6215], ["O", 0.5354, 0.5305, 0.6245], ["Sn", 0.6266, 0.0327, 0.8122], ["O", 0.7555, 0.3536, 0.8595], ["O", 0.1608, 0.8208, 0.7129], ["O", 0.59, 0.2407, 0.9055], ["O", 0.167, 0.3352, 0.9626], ["O", 0.0955, 0.3508, 0.8165], ["O", 0.1777, 0.6703, 0.6662], ["O", 0.7532, 0.9934, 0.7803], ["O", 0.4146, 0.3519, 0.7551], ["Sn", 0.3488, 0.8444, 0.6465], ["O", 0.8337, 0.1705, 0.6221], ["O", 0.5092, 0.8337, 0.6694], ["O", 0.1998, 0.8739, 0.8358], ["O", 0.8937, 0.7091, 0.7148], ["O", 0.066, 0.4903, 0.8628], ["O", 0.3511, 0.1628, 0.623], ["Sn", 0.31, 0.5285, 0.8182], ["O", 0.8616, 0.1759, 0.8607], ["Sn", 0.2418, 0.5705, 0.8908], ["Sn", 0.2352, 0.1992, 0.7443], ["Sn", 0.1618, 0.1972, 0.9376], ["O", 0.7427, 0.6767, 0.8095], ["O", 0.3394, 0.0004, 0.6695], ["Sn", 0.1297, 0.6686, 0.8396], ["O", 0.5194, 0.5297, 0.9604], ["O", 0.8622, 0.1457, 0.7173], ["O", 0.7688, 0.2303, 0.8088], ["O", 0.5064, 0.5438, 0.7037], ["O", 0.2797, 0.7392, 0.8686], ["O", 0.5187, 0.9953, 0.7174], ["O", 0.1561, 0.7967, 0.9605], ["Mg", 0.3473, 0.9339, 0.8693], ["Sn", 0.6702, 0.446, 0.8902], ["O", 0.185, 0.2085, 0.8568], ["Sn", 0.9853, 0.6275, 0.9416], ["Sn", 0.8255, 0.9943, 0.9368], ["O", 0.3492, 0.5259, 0.8593], ["O", 0.6896, 0.6026, 0.754], ["O", 0.8505, 0.0098, 0.6708], ["O", 0.2209, 0.3919, 0.9061]]}, "definitions": "The barrier for holes is the channel's valence edge less the insulator's, and that for electrons is the insulator's conduction edge less the channel's. By our own rule, the glass's valence edge passes over one filled level for every 20 anions, which in oxides usually puts it 0.2 to 0.7 eV under the highest, and with nitrogen can put it further. Its conduction edge passes over up to as many empty levels that are spread over fewer than ten atoms.", "run_times": ["r²SCAN and HSE06 on the channel's crystal (4 atoms): 11 s on 16 vCPUs (Intel Xeon).", "melt, quench and vibrations of the glass with PET-MAD, 6 runs (113 atoms): 1,860 to 3,031 s each on 4 vCPUs (AMD EPYC).", "r²SCAN relaxation of the glass in the DFT code, 5 runs (113 atoms): 324 to 1,145 s each on 16 vCPUs (Intel Xeon).", "levels of the glass in the DFT code, once with HSE06 and twice with dielectric-dependent PBE0, 5 runs (113 atoms): 511 to 1,048 s each on 16 vCPUs (Intel Xeon).", "r²SCAN relaxation of the glass in the DFT code, with no result: 767 s on 16 vCPUs (Intel Xeon).", "melt and quench of the insulator on the channel with PET-MAD, 10 runs (293 atoms): 598 to 2,781 s each on 16 vCPUs (AMD EPYC, Intel Xeon).", "r²SCAN relaxation of the stack in the DFT code, 10 runs (383 atoms): 411 to 1,651 s each on 16 vCPUs (Intel Xeon)."]}